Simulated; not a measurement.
{"property": "binding energies and charge levels of a defect pair", "host": "rock-salt MgO", "formula": "MgO", "space_group": "Fm-3m", "defect": "Al on a site of Mg next to Na on a site of Mg", "symbol": "Al_Mg–Na_Mg", "method": "The defects' values and the gaps are calculated by DFT, and not measured. The main ones are the hybrid HSE06's, with PBE0's and r²SCAN's beside them where those were obtained. The program is the DFT code (and for some runs version 0.2.0), a plane-wave PAW code, at 420 eV, with one mean-value k-point in each supercell. In every functional the cell is held at r²SCAN's lattice, and the host's sites and the distances between them are r²SCAN's. At each charge r²SCAN relaxed many starts in the small cell (sites, bonds made or broken, spins and random moves), and the best of those in the main cell. HSE06 then relaxed the best few at the charges that might be stable, with further starts where a carrier might settle on one atom. PBE0, whose gap is wider, relaxed HSE06's lowest states again. Charged cells have Kumagai and Oba's correction (Phys. Rev. B 89, 195205), by our own code, with the static permittivity. Band edges are the perfect crystal's in the same functional, a hybrid's from a coarse mesh plus r²SCAN's change to a fine one, and they aren't shifted to the measured gap. As a check of the size, r²SCAN's lowest structures were relaxed again in the large cell. There is no spin–orbit coupling, dispersion term or vibrational energy. Each run's spin is collinear and fixed. Open shells with no net spin were tried only on dangling bonds in a covalent crystal, or where some moments had turned over by themselves. Holes on separate anions were mostly tried only with parallel spins, so their net spin is undecided.", "known_error": "Against 60 measured levels of pairs, most of them in Si and none a deep one in an oxide, this method's HSE06 missed by 0.09 eV on average and by at most 0.42, so close levels or spins may be in the wrong order, and 14 of the 60 came out metastable or at or beyond a band's edge. Against 18 measured binding energies HSE06 missed by 0.21 eV on average and by at most 0.74, nearly always binding too strongly. Other functionals' values weren't checked against measurements. Levels in wide-gap oxides and nitrides are probably less sure, since they move with the share of exact exchange. The large cell moved about 95% of r²SCAN's levels and bindings by 0.09 eV or less, though it tends to move a layered host's further. Searching 61 defects again, with three times the random moves, found a lower state in HSE06 for 5 of them, by 0.2 to 0.5 eV, and at 7 of 183 stable charges.", "definitions": "The two parts are nearest neighbours of their kinds of site, and an interstitial lies beside its partner or on an atom beside it. A binding energy is the separate parts' energy less the pair's, so it's positive where they attract. At a fixed charge the parts share it in the cheapest way that their counted states allow, which may leave a hole (h⁺) or an electron (e⁻) to the crystal. At a given Fermi level each has its own stable charge, and electrons come and go at that level. A neutral defect is the lowest of its neutral state and its charged ones with their carriers given to the crystal, at the band's edge or self-trapped. Each charge has the lowest sites, shape and spin that were found for it, so a level may join states on unlike sites. Levels are thermodynamic. Stable charges, structures and unlabelled values are HSE06's. A level at or just beyond an edge is of a localised state, and may lie inside the real gap, above all where HSE06's is too narrow. Another functional's values are for the same charges, from its own valence band, and may lie outside its own gap. They're left out where no such state was obtained in it, or its lowest isn't counted. A state isn't counted if a carrier has over 30% of its weight spread on the far half of the atoms, so shallow, hydrogen-like levels are missing, and such a donor or acceptor shows as charged across the gap. Nor is one in which the host breaks down at an extreme charge, by joining its anions with more holes than the parts bring or by further atoms leaving their sites, though most that have a milder charge's shape do count, as do most pairs with v_O at +2. Such states weren't searched in full. A state's energy is its cell's less the perfect cell's, with its electrons exchanged at the valence band's top and no reservoir for its atoms. Its nearest atoms are in Å from its middle. An atom's moment is the spin in its share of the cell, which can be a neighbour's dangling bond's. A small v is a vacancy.", "notes_with_values_in_HSE06_unless_they_name_another_method": [], "band_gap_eV": {"HSE06": 6.54, "PBE0": 7.28, "r2SCAN": 5.68}, "binding_energies": {"at_fixed_charge": [{"reaction": "Al_Mg(+1) + Na_Mg(-1) → Al_Mg–Na_Mg(0)", "binding_eV": {"HSE06": 0.41, "PBE0": 0.41, "r2SCAN": 0.42, "r2SCAN_in_the_large_cell": 0.4}}], "by_fermi_level_in_HSE06": [{"fermi_level": "the valence band's top", "reaction": "Al_Mg(+1) + Na_Mg(0) + e⁻ → Al_Mg–Na_Mg(0)", "binding_eV": {"HSE06": 0.13}}, {"fermi_level": "mid-gap", "reaction": "Al_Mg(+1) + Na_Mg(-1) → Al_Mg–Na_Mg(0)", "binding_eV": {"HSE06": 0.41}}, {"fermi_level": "the conduction band's bottom", "reaction": "Al_Mg(+1) + Na_Mg(-1) → Al_Mg–Na_Mg(0)", "binding_eV": {"HSE06": 0.41}}], "between_neutral_defects_in_HSE06": {"binding_eV": {"HSE06": 6.67}, "with_their_carriers_in_the_crystal": ["Al_Mg(+1)"]}, "further_apart_in_r2SCAN": {"charge": 0, "about": "Some pairings beyond nearest neighbours, on the nearest pair's kinds of site, each relaxed once at its spin, with no search. A negative energy means that it's bound more strongly.", "pairings": [{"sites_apart_Å": 4.21, "energy_above_the_nearest_pair_eV": {"r2SCAN": -0.13}}]}}, "stable_charges_in_HSE06": [0], "charge_transition_levels": [], "parts_alone": {"Al_Mg": {"stable_charges_in_HSE06": [1], "charge_transition_levels": []}, "Na_Mg": {"stable_charges_in_HSE06": [0, -1], "charge_transition_levels": [{"transition": "(0/-1)", "above_valence_band_eV": {"HSE06": 0.28, "PBE0": 0.64}, "below_conduction_band_in_HSE06_eV": 6.26}]}}, "states": [{"method": "HSE06", "charge": 2, "stable_for_fermi_levels_eV": null, "net_spin_μB": 2, "structure": "One Al lies on a 6-fold site of Mg, with 6 O at 1.95 to 1.99 Å. One Na lies on a 6-fold site of Mg, with 6 O at 2.19 to 2.21 Å. Those two atoms are 2.96 Å apart. Its largest moments, in μB, are 0.62 on O and 0.60 on O.", "energy_eV": {"HSE06": 1825.89}, "of_which_Kumagai_Oba_correction_eV": 0.535}, {"method": "HSE06", "charge": 1, "stable_for_fermi_levels_eV": null, "net_spin_μB": 1, "structure": "One Na lies on a 6-fold site of Mg, with 6 O at 2.17 to 2.24 Å. One Al lies on a 6-fold site of Mg, with 6 O at 1.94 to 2.00 Å. Those two atoms are 2.97 Å apart. Its largest moments, in μB, are 0.62 on O.", "energy_eV": {"HSE06": 1825.562}, "of_which_Kumagai_Oba_correction_eV": 0.115}, {"method": "HSE06", "charge": 0, "stable_for_fermi_levels_eV": [0.0, 6.54], "net_spin_μB": 0, "structure": "One Na lies on a 6-fold site of Mg, with 6 O at 2.20 to 2.22 Å. One Al lies on a 6-fold site of Mg, with 6 O at 1.93 to 2.01 Å. Those two atoms are 2.96 Å apart.", "energy_eV": {"HSE06": 1825.538}, "of_which_Kumagai_Oba_correction_eV": 0, "nearest_atoms": ["Na 1.05 0.00 -1.05", "Al -1.05 0.00 1.05", "O -1.16 0.00 -0.88", "O 0.89 0.00 1.16", "O -1.07 -1.98 1.07", "O -1.07 1.98 1.07", "O -3.05 0.00 1.08", "O -1.08 0.00 3.06", "O 1.03 0.00 -3.25", "O 3.25 0.00 -1.03", "O 1.04 -2.21 -1.03", "O 1.04 2.22 -1.03", "Mg 3.12 0.00 -3.12"]}], "search": {"charges_tried": [-2, -1, 0, 1, 2], "r2SCAN_relaxations_in_the_small_cell": 173, "r2SCAN_relaxations_in_the_main_cell": 10, "HSE06_relaxations": 11}, "host_crystal": {"lattice": "relaxed in r²SCAN", "primitive_cell_Å": ["2.1022 -2.1022 0.0000", "-2.1022 0.0000 -2.1022", "2.1022 2.1022 0.0000"], "atoms_Å": ["Mg 0.0000 0.0000 0.0000", "O 2.1022 0.0000 0.0000"], "static_permittivity_in_r2SCAN_xx_yy_zz": [9.8, 9.8, 9.8], "supercells": {"small": {"atoms": 78, "nearest_image_Å": 9.9}, "main": {"atoms": 160, "nearest_image_Å": 12.6, "matrix": [[1, 4, 5], [-1, -2, 3], [3, -2, -1]], "k_point": [0.23, -0.23, -0.25]}, "large": {"atoms": 350, "nearest_image_Å": 16}}}, "run_times": ["search of many r²SCAN relaxations, four at a time, in the small cell, 8 runs (78 atoms): 348 to 663 s each on 16 vCPUs (AMD EPYC, Intel Xeon).", "r²SCAN relaxation, in the main cell, 12 runs: 43 to 103 s each on 8 vCPUs (AMD EPYC, Intel Xeon).", "HSE06 band edges, in the primitive cell (2 atoms): 10 s on 32 vCPUs (AMD EPYC).", "r²SCAN band edges, in the primitive cell, 2 runs (2 atoms): 6 to 21 s each on 32 vCPUs (AMD EPYC).", "HSE06 relaxation, in the main cell, 12 runs: 5 to 47 s each on one H100.", "r²SCAN relaxation, in the large cell, 3 runs: 5 to 8 s each on one H100.", "PBE0 relaxation, in the main cell, 3 runs: 5 to 13 s each on one H100.", "PBE0 band edges, in the primitive cell (2 atoms): 7 s on 32 vCPUs (AMD EPYC)."]}